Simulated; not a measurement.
{"formula": "CsPu(SO4)2", "space_group": "P-1", "property": "band gap", "method": {"name": "HSE06, without phonons or spin–orbit coupling", "program": "dft", "known_error": "We have no test on such magnets, and in our tests on four magnetic dioxides of actinides HSE06 missed the measured gap by 0.3 eV on average."}, "notes": ["Spin–orbit coupling, which is left out, splits a partly filled f shell, and may change this gap markedly.", "Coordinates of k are in the reciprocal axes of the conventional cell.", "The remaining notes are on the crystal's structure and ground state.", "A partly filled 5f shell has several states in r²SCAN, and a calculation can end in one that is up to 0.1 eV per atom above the lowest, with another gap and another ranking of the magnetic orders. An order of the 5f electrons can distort a crystal far more here than it really does: in our tests it strained a cubic one by 3.5%.", "r²SCAN puts the filled 5f levels of plutonium too high and the empty ones too low, so the real gap may be much wider than r²SCAN's, as it was by 1.5 to 2 eV in our tests of three dioxides.", "r²SCAN can choose the wrong magnetic order, or give one to a crystal that really has none."], "caution": "The crystal's structure or ground state is in some doubt; see the notes after the results.", "values": {"band_gap_eV": 3.79, "gap_type": "direct", "valence_top_at": "zone-boundary point k = (0, 0.5, 0)", "conduction_bottom_at": "zone-boundary point k = (0, 0.5, 0)", "least_direct_gap_eV": 3.79, "band_gap_with_spin_orbit_eV": null}, "structure": {"cell": {"a": 5.136, "b": 5.22, "c": 9.253, "alpha": 106.11, "beta": 90.17, "gamma": 118.14}, "sites": [["Cs", "1a", 0, 0, 0], ["Pu", "1f", 0.5, 0, 0.5], ["S", "2i", 0.2537, 0.4911, 0.7221], ["O", "2i", 0.0325, 0.8005, 0.3444], ["O", "2i", 0.2471, 0.7317, 0.6672], ["O", "2i", 0.2966, 0.5848, 0.8871], ["O", "2i", 0.4972, 0.5574, 0.3372]], "relaxed_in": "r²SCAN", "starting_structure": "a calculated one from the Alexandria database"}, "ground_state": {"method": "r²SCAN", "program": "dft", "energy_above_hull_meV_per_atom": 0, "band_gap_eV": 1.2, "band_gap_with_spin_orbit_eV": 1.04, "magnetic_order": "ferromagnetic", "kind_of_order_is_decided_in_this_method": false}, "notes_on_the_results": {"notes": ["Both edges belong to the majority spin.", "The conduction bands are as low at the zone-boundary point k = (0, 0.5, −0.5), to within 0.01 eV.", "HSE06 with spin–orbit coupling isn't set up here for magnets. The change that the coupling makes in r²SCAN would leave a gap of 3.62 eV, but what it does to this partly filled shell there needn't hold in HSE06.", "The remaining notes are on the crystal's structure and ground state.", "The crystal's relaxation began in space group R-3 with 12 atoms in the primitive cell, and didn't keep that symmetry.", "The ground state's moments on plutonium are the spins alone, without the orbital moments that spin–orbit coupling brings. The real moments on plutonium, and their order, may be quite different, or they may vanish.", "The magnetic order is undecided, since the lowest states are too close to rank with confidence."]}, "run_times": {"this_property": ["HSE06 single point, 2 runs (12 atoms, 32 k-points, spin-polarised): 1.8 min each on 16 vCPUs (AMD EPYC).", "PBEsol+U single point, 2 runs (12 atoms, 18 k-points, spin-polarised): 18 to 40 s each on 4 vCPUs (Intel Xeon).", "PBEsol+U search for the lowest filling of the orbitals (12 atoms, 18 k-points, spin-polarised, light settings): 42 s on 4 vCPUs (Intel Xeon).", "Together these used 64 vCPU-minutes."]}}